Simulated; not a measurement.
{"formula": "La2Ce2C2Br5", "space_group": "C2/m", "property": "magnetic ground state among collinear orders", "method": {"name": "r²SCAN+rVV10", "program": "dft", "known_error": "On compounds of Ce, Yb and the actinides in our tests, it told rightly whether a magnet has a net moment or is an antiferromagnet in 29 of 41, and gave moments to 30 of 43 that have no magnetic order. Its competing phases and elements may have used any of our builds. Put on one zero, their energies agreed within 0.13 meV per atom in nine of ten, but about one magnetic run in fifty ended in another state."}, "notes": ["The moments are spins alone, and a site's is that within a sphere whose radius is about 0.4 of its atom's shortest bond.", "The crystal's structure is within 0.1 Å of space group Immm.", "r²SCAN leaves the 4f electron of trivalent Ce at the Fermi level, which can make an insulator a metal. A partly filled 4f shell has several states in r²SCAN, and a calculation can end in one that is up to 0.1 eV per atom above the lowest.", "Without a U, r²SCAN+rVV10 can turn an insulating oxide or halide with moments into a metal.", "r²SCAN+rVV10 can give a metal moments that are too large, or that the real one lacks, and can choose the wrong order.", "The moment on Ce is the spin alone, without the orbital moment, which opposes the spin and is usually larger."], "caution": "Some of these results are doubtful; see the notes after them.", "structure": {"cell": {"a": 19.742, "b": 3.949, "c": 8.222, "beta": 114.31}, "sites": [["La", "4i", 0.1688, 0, 0.669], ["Ce", "4i", 0.5009, 0, 0.7026], ["C", "4i", 0.0394, 0, 0.54], ["Br", "2a", 0, 0, 0], ["Br", "4i", 0.3351, 0, 0.6192], ["Br", "4i", 0.3347, 0, 0.0498]], "relaxed_in": "r²SCAN+rVV10", "starting_structure": "a calculated one from the Open Quantum Materials Database"}, "values": {"magnetic_order": "antiferromagnetic", "kind_of_order_is_decided_in_this_method": false, "net_moment_μB_per_formula_unit": 0.0, "site_moments_μB": {"Ce": [0.99, -0.99]}, "list_of_orders": [{"order": "spins opposed in none of the Ce–Ce pairs at 3.32 Å, none at 3.95 Å, all at 4.91 Å, all at 6.30 Å and all at 9.22 Å", "energy_meV_per_magnetic_atom": -3.0}, {"order": "the ground state's order (spins opposed in none of the Ce–Ce pairs at 3.32 Å, none at 3.95 Å, all at 4.91 Å, all at 6.30 Å and none at 9.22 Å)", "energy_meV_per_magnetic_atom": -3.0}, {"order": "spins opposed in none of the Ce–Ce pairs at 3.32 Å, none at 3.95 Å, none at 4.91 Å, none at 6.30 Å and all at 9.22 Å", "energy_meV_per_magnetic_atom": -0.3}, {"order": "parallel spins", "energy_meV_per_magnetic_atom": 0}]}, "ground_state": {"method": "r²SCAN+rVV10", "program": "dft", "energy_above_hull_meV_per_atom": 0}, "notes_on_the_results": {"notes": ["By their coarse meshes of k-points, the list's energies can be several meV off.", "The crystal's relaxation moved far from the starting structure.", "The magnetic order is undecided, since the lowest states are too close to rank with confidence. One of them has a net moment of 1.9 μB per formula unit, and the values are for another. Spins are parallel out to 3.95 Å, and opposed in all of the Ce–Ce pairs at 4.91 Å and in none at 5.16 Å. The pairs that Br bridges at over 140° are Ce–Br–Ce at 6.30 Å (180°), all opposed.", "This is the lowest state found from 18 collinear starts. The list's distances and energies, per Ce, are from rougher runs with fewer k-points, on the structure relaxed from parallel spins. With the two compared states relaxed and with the full k-points, this state lies 1.1 meV per Ce below parallel spins. The list leaves out further states, from +1.0 up."]}}